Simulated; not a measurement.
{"formula": "EuHfSb2", "space_group": "R-3m", "property": "magnetic ground state among collinear orders", "method": {"name": "r²SCAN+rVV10", "program": "dft", "known_error": "On compounds whose moments are Eu's in our tests, it told rightly whether a magnet has a net moment or is an antiferromagnet in 40 of 65, gave a net moment to 25 of the 51 antiferromagnets, and gave moments to all 6 that have no magnetic order. Its competing phases and elements may have used any of our builds. Put on one zero, their energies agreed within 0.13 meV per atom in nine of ten, but about one magnetic run in fifty ended in another state."}, "notes": ["The moments are spins alone, and a site's is that within a sphere whose radius is about 0.4 of its atom's shortest bond.", "The values with spin–orbit coupling rest on a further run, with no atom moved and the spins started along c. All the others leave it out.", "r²SCAN puts Eu's filled 4f levels too high, which narrows the gap of a compound of divalent Eu or closes it, and its volume can be 5% too small."], "caution": "Some of these results are doubtful; see the notes after them.", "values": {"magnetic_order": "antiferromagnetic", "kind_of_order_is_decided_in_this_method": true, "net_moment_μB_per_formula_unit": 0.0, "site_moments_μB": {"Eu": [6.8, -6.8]}, "with_spin_orbit": {"sizes_of_spin_moments_μB": {"Eu": 6.75}}, "without_it_on_the_same_k_points": {"sizes_of_spin_moments_μB": {"Eu": 6.79}}, "list_of_orders": [{"order": "the ground state's order (spins opposed in none of the Eu–Eu pairs at 4.24 Å, none at 7.34 Å and all at 7.67 Å)", "energy_meV_per_magnetic_atom": -5.0}, {"order": "parallel spins", "energy_meV_per_magnetic_atom": 0}, {"order": "spins opposed in 2/3 of the Eu–Eu pairs at 4.24 Å, 2/3 at 7.34 Å and 2/3 at 7.67 Å", "energy_meV_per_magnetic_atom": 0.1}, {"order": "spins opposed in 2/3 of the Eu–Eu pairs at 4.24 Å, 1/3 at 7.34 Å and 1/3 at 7.67 Å", "energy_meV_per_magnetic_atom": 1.7}]}, "structure": {"cell": {"a": 4.239, "c": 21.822}, "sites": [["Eu", "3a", 0, 0, 0], ["Hf", "3b", 0, 0, 0.5], ["Sb", "6c", 0, 0, 0.2403]], "relaxed_in": "r²SCAN+rVV10", "starting_structure": "a calculated one from the Alexandria database"}, "ground_state": {"method": "r²SCAN+rVV10", "program": "dft", "energy_above_hull_meV_per_atom": 0}, "notes_on_the_results": {"notes": ["By their coarse meshes of k-points, the list's energies can be several meV off.", "Spins are parallel out to 7.34 Å, and opposed in all of the Eu–Eu pairs at 7.67 Å and in none at 8.48 Å. The spins form alternating (001) layers, 7.3 Å apart.", "This is the lowest state found from five collinear starts. The list's distances and energies, per Eu, are from rougher runs with fewer k-points, on the structure relaxed from parallel spins. With the full k-points, and relaxed only where that promised a gain, this state lies 6.6 meV per Eu below parallel spins. Relaxing this order promised next to no gain, so its structure is the one to which the parallel start relaxed. The list leaves out further states, from +2.3 up.", "Spin–orbit coupling takes the ground state's density of states at the Fermi level from 0.36 to 0.57 per eV per atom. So large a change may come from a sharp peak, and is then unreliable.", "r²SCAN+rVV10 can choose the wrong magnetic order in a metal."]}}